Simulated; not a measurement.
{"formula": "Ca2Au3Bi", "space_group": "P6/mmm", "property": "Bader charges", "method": {"name": "r²SCAN, with Bader's analysis of the density", "program": "our DFT code", "known_error": "In our tests on over 100 crystals, our DFT code's and VASP's mean charges of an element differed by 0.01 e in the median, and by about 0.3 e at most, in perchlorates, where our DFT code's match a calculation with all the electrons."}, "notes": ["A Bader charge is not an oxidation state: in a salt it's usually smaller, and in an alloy it also counts how the atoms share the space.", "Our own script averages the atoms' charges, and gives any maximum of the density on a bond between two like atoms of a non-metal or metalloid to those atoms.", "Electrons between the atoms, as in an electride, count as an atom's unless the density has a maximum there.", "The values leave out spin–orbit coupling."], "structure": {"cell": {"a": 9.681, "c": 3.562}, "sites": [["Ca", "1a", 0, 0, 0], ["Ca", "3f", 0.5, 0, 0], ["Au", "6m", 0.1624, 0.3248, 0.5], ["Bi", "2d", "1/3", "2/3", 0.5]], "relaxed_in": "r²SCAN", "starting_structure": "a calculated one from the Alexandria database"}, "values": {"mean_charges_e": {"Ca": 1.44, "Au": -0.8, "Bi": -0.5}, "mean_basin_volumes_Å3": {"Ca": 14.1, "Au": 28.2, "Bi": 31.6}}, "ground_state": {"method": "r²SCAN", "program": "our DFT code", "energy_above_hull_meV_per_atom": 99, "magnetic_order": "none"}, "run_times": {"this_property": ["Our DFT code, r²SCAN single point with Bader charges (12 atoms, 350 k-points): 53 s on 4 vCPUs (Intel Xeon)."]}}